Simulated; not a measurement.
{"formula": "TiPd3", "space_group": "P6_3/mmc", "property": "optical response and colour of a metal", "method": {"name": "r²SCAN", "program": "dft", "known_error": "In our tests on 21 metals, its reflectance near 633 nm missed the measured one by 4 percentage points in the median, but by 19 to 28 in copper, TiN and AuAl₂, and in an earlier test by 38 in VN."}, "notes": ["The spectrum is that of independent particles, without local fields or spin–orbit coupling. The free electrons' damping isn't calculated, but taken as 0.1 eV. The transitions between bands are smeared by 0.1 eV, and their lifetimes, which would smooth peaks and dips, are left out.", "A reflectance is a flat surface's at normal incidence, and the colour is that of its mirror reflection in daylight. They and ε are means over polarisations. The film is free-standing and has that mean ε, and the sunlight is AM1.5G. The sphere is far smaller than the wavelength, and a value for a range is a mean over photon energy. The dip is the lowest clear local minimum from 390 to 750 nm, and its place is only rough.", "The lowest plasmon is taken as the first energy at which ε₁ rises through zero with an ε₂ under 2, or under 5 if that zero is sharp. The strongest peak of energy loss can lie far higher. Over 8 eV ε₁ often grazes zero, so the plasmon can be many eV wide, and another zero could have counted. Its energy hasn't been tested against measurement.", "The remaining notes are on the crystal's structure and ground state.", "A crystal with this formula and space group has been made, but this one began from another, predicted structure, and needn't have the same arrangement of atoms."], "values": {"unscreened_plasma_energy_of_free_electrons_eV": 2.84, "least_unscreened_plasma_energy_over_polarisations_eV": 2.71, "polarisation_of_plasmon_and_onset": "along c", "lowest_plasmon_eV": 9.5, "interband_onset_eV": null, "reflectance_percent": {"450 nm": 63, "550 nm": 61, "633 nm": 63, "650 nm": 64}, "permittivity_at_633_nm": {"ε1": 1.4, "ε2": 39}, "dip_in_reflectance": {"wavelength_nm": 530, "reflectance_percent": 61}, "interband_ε2": {"0.5 eV": 14, "0.75 eV": 17, "1 eV": 40, "1.25 eV": 35, "1.5 eV": 47, "2 eV": 38, "3 eV": 26, "5 eV": 6.5}, "colour_CIELAB": {"L*": 83, "a*": 2, "b*": -1, "C*": 2}, "sunlight_absorbed_by_an_opaque_piece_percent": 38, "daylight_through_a_10_nm_film_percent": 11, "width_of_hyperbolic_range_eV": 0.0, "absorption_of_a_small_sphere_in_water_um2_per_um3": {"400 to 700 nm": 7.9, "700 to 1350 nm": 2.1}, "mean_interband_ε2_from_800_to_2500_nm": 31}, "structure": {"cell": {"a": 5.52, "c": 4.477}, "sites": [["Ti", "2c", "1/3", "2/3", 0.25], ["Pd", "6h", 0.8326, 0.6652, 0.25]], "relaxed_in": "r²SCAN", "starting_structure": "a calculated one from the Alexandria database"}, "ground_state": {"method": "r²SCAN", "program": "dft", "energy_above_hull_meV_per_atom": 14, "magnetic_order": "none"}, "notes_on_the_results": {"notes": ["The free electrons' plasma energy is 2.84 eV (2.7 across c and 3.1 along c). The plasmon is given for light polarised along c, where the crystal conducts best. That polarisation's ε₁ first rises through zero at 0.49 eV, but with an ε₂ of 28 that is too damped to count as a plasmon. The lowest zero that is sharp, or has little loss, is the plasmon at 9.50 eV.", "Up to 8 eV, the mean ε₂ of the transitions between bands has a local peak of 52 at 1.7 eV. For light polarised along c, the ε₂ of the transitions between bands is already over 1 at 0.3 eV, the lowest energy that is looked at, so no onset is given. A clear window, in which it stays under 1 just above the plasmon, is looked for only where the plasmon lies under 5 eV.", "The absorption of a small sphere of it in water has no strong, clear peak between 0.5 and 5 eV, but rises to 78 μm² per μm³ by 5 eV. The sphere's plasmon needs ε₁ near −3.5 and a small ε₂.", "From 2.60 eV to 2.74 eV, ε₁ is negative for one polarisation and positive for another, and that is the widest of several such stretches. But to count as hyperbolic it has to be larger in size than ε₂ in both, and no such range is 0.05 eV wide. Within that stretch it comes nearest at 2.68 eV, where ε is −4.7 + 31i across c and 0.86 + 30i along c.", "The remaining notes are on the crystal's structure and ground state.", "The crystal lies 14 meV per atom above another structure of this formula, one from the Materials Project in space group P6_3/mmc too but with its atoms arranged differently."]}, "run_times": {"this_property": ["r²SCAN single point with independent-particle optics (8 atoms, 640 k-points, 145 bands, k·p interpolation between the k-points): 1.9 min on 4 vCPUs (AMD EPYC)."]}}